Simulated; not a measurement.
{"formula": "La2IrPdZn", "space_group": "P4/nmm", "property": "Mössbauer parameters", "of": {"nucleus": "193Ir"}, "method": {"name": "r²SCAN", "program": "dft", "known_error": "These runs use's own PAW data, which differ from the ground state's."}, "notes": ["Spin–orbit coupling is left out, which can move the gradients at and beside Ir. In our tests it moved some heavy elements' by next to nothing, and Bi's in Bi₂Se₃ by over half."], "structure": {"origin_choice": 2, "cell": {"a": 4.183, "c": 13.728}, "sites": [["La", "2c", 0.25, 0.25, 0.1896], ["La", "2c", 0.25, 0.25, 0.6058], ["Ir", "2c", 0.25, 0.25, 0.3864], ["Pd", "2c", 0.25, 0.25, 0.8837], ["Zn", "2a", 0.75, 0.25, 0]], "relaxed_in": "r²SCAN", "starting_structure": "a calculated one from the Alexandria database"}, "values": {"sites": {"Ir": {"isomer_shift_mm_per_s": 3.57, "quadrupole_splitting_mm_per_s": 1.99, "Vzz_1e21_V_per_m2": 12.9, "asymmetry": 0, "Vzz_axis": "along c (towards a neighbouring La)"}}}, "ground_state": {"method": "r²SCAN", "program": "dft", "energy_above_hull_meV_per_atom": 55, "magnetic_order": "none"}, "notes_on_the_results": {"notes": ["The parameters are for atoms at rest. Velocities are for the γ ray of 73 keV. The splitting has the sign of eQVzz, for the ground level's tabulated quadrupole moment Q of +751 mb (Stone, IAEA, INDC(NDS)-0833, 2021).", "By Löwdin's projections in the DFT code, Ir's d orbitals hold 8.21 electrons, and dxy + dx²−y² − (dxz + dyz)/2 − dz² is +0.08, with z along the axis of Vzz. These counts move charge from anions to cations, so they compare only between sites with like neighbours, and to about 0.03 electron. A positive imbalance makes Vzz more positive, but uneven p orbitals, which aren't counted, often outweigh it.", "The isomer shift is against Ir metal, from the density at the nucleus by a straight line that is fitted to the measured shifts of 7 sites. So few sites make the known error itself unsure, and five of them are complex ions, which we calculated in salts of our own choice."]}, "run_times": {"this_property": ["r²SCAN single point with electric field gradients (10 atoms, 1,568 k-points): 2.5 min on 4 vCPUs (Intel Xeon).", "r²SCAN single point with electric field gradients on a coarser k-mesh as a check (10 atoms, 768 k-points): 2.0 min on 4 vCPUs (Intel Xeon).", "r²SCAN single point (10 atoms, 392 k-points): 58 s on 4 vCPUs (Intel Xeon).", "Together these used 22 vCPU-minutes."]}}